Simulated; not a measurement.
{"material": "amorphous SiO₂/largely crystalline HfO₂ with an oxide layer of 50% In and 50% Sn", "family": "dipole layers between amorphous silica and largely crystalline hafnia", "design": {"dopant": "Sn", "codopant": "In", "share": 50}, "added_cations_1e14_per_cm2": {"In": 3.63, "Sn": 3.63}, "method": "Learned potentials made this structure. NEP89 quenched the two films, and PET-MAD relaxed them, and then, with every mass set to 25 u, melted the middle of the stack at 5000 K, held it at 3200 K for 4.5 ps, cooled it to 1400 K in 9 ps and then to 100 K, and relaxed it. r²SCAN at 500 eV (PAW, Γ point, dipole correction) then relaxed it for up to 12 steps, towards 0.12 eV/Å. Atoms tagged 0 stayed where the potentials put them, and those tagged 2 moved as one body. The undoped stacks' and crystalline oxides' values were calculated beforehand in the DFT code, with the same PAW files. A threshold shift is the vacuum step of a blank, which is the same stack with a layer of HfO₂, less this stack's.", "check_against_measurements": "This method missed its check: for six elements, differences between mean shifts were 0.32 V off, where 0.25 was allowed and predicting no change gives 0.44. That supports a large change's direction, and not its size. The other quantities are unchecked. No measured shift was compared for In. No measured shift was compared for Sn.", "limits": "There is no silicon channel, gate metal or fixed charge, and the layer was put at the interface by hand. The potentials have no explicit long-range electrostatics. PET-MAD's energies favour large dipoles more than r²SCAN's do, so it probably exaggerates differences between layers. The slab's free faces can set its gap. The melt's height is fixed by an assumed volume for each oxide, which the added thickness mostly repeats.", "note": "This is one small glass. Its step scatters from glass to glass by 0.6 to 1.2 V, depending on the layer, so only the mean of many is a prediction. A state's shares are as the DFT code divides it among the atoms, and another division would give other shares.", "zero_of_the_shifts": "The blank only adds HfO₂ to HfO₂, which should shift nothing, yet its vacuum step lies 0.26 ± 0.05 V from that of the stack with no layer, for an unknown cause. So the zero of these shifts is unsure by about that much, and those from the blank were mostly more negative than the measured ones. This layer's mean shift is negative from the blank and positive from the stack with no layer, so the calculation doesn't show which way it moves a threshold.", "threshold_shift_of_all_cells_V": {"mean": -0.106, "standard_error": 0.069, "cells": 125, "mean_from_the_stack_with_no_layer": 0.149}, "r2SCAN": {"vacuum_step_hafnia_less_silica_eV": -0.482, "slab_gap_eV": 1.767, "highest_filled_state_shares": {"O": 0.95, "Si": 0.0, "Hf": 0.05, "Sn": 0.0, "In": 0.0}, "lowest_empty_state_shares": {"O": 0.58, "Si": 0.03, "Hf": 0.0, "Sn": 0.39, "In": 0.0}, "threshold_shift_V": -0.252, "largest_force_left_eV_per_angstrom": 0.09, "dopants": {"In": {"effective_coordination_number": 4.82, "oxygen_bond_angstrom": 2.13, "share_of_its_oxygens_on_Si": 0.2, "share_of_its_oxygens_on_Hf": 0.8}, "Sn": {"effective_coordination_number": 4.35, "oxygen_bond_angstrom": 1.982, "share_of_its_oxygens_on_Si": 0.81, "share_of_its_oxygens_on_Hf": 0.25}}, "Si_O_Si_bridges": 39, "oxygens_on_one_Si": 18, "O_O_bonds": 0}, "structure_from_the_learned_potentials": {"cell_angstrom": [10.5, 10.5, 29.0], "elements": "O O Si O O O O O O O Si O O O Si Si O O Si Si O O Si Si O O Si O Si Si O Si Si Si Si Si O Si Si O Si O Si O O O O O Si O O O O O O Si O O O O O O O Si O O Si O O O O O O Hf Hf Hf O O O Hf O O O O O Hf O O O Hf Hf Hf O O O Hf O O O O O Hf O O O O O O O Hf O O O O Hf O Hf O O Hf Hf O O O Hf O O O O O Hf O Hf Hf Hf Hf O Hf O O O Hf O Hf O Sn Sn In Sn O Sn O In O O O O O O In O O O O In O", "tags": "1010001011010010111101101000001110001111111110101111000010000010000101112211222121112211111212222121121221212212111112122111222222211112111222211111111111111111111111", "positions_angstrom": [[8.351, 9.181, 9.888], [10.096, 2.97, 6.043], [1.116, 9.531, 11.302], [10.276, 7.886, 8.166], [8.275, 9.634, 7.523], [0.673, 5.413, 7.284], [8.154, 3.691, 10.578], [6.567, 9.819, 5.378], [1.262, 6.243, 9.687], [9.542, 6.946, 13.767], [7.968, 6.648, 6.392], [5.845, 4.659, 15.558], [10.433, 0.871, 7.587], [6.603, 4.826, 8.384], [6.187, 8.098, 13.061], [10.237, 1.318, 6.033], [2.174, 2.503, 13.33], [8.6, 1.351, 9.558], [7.924, 0.187, 10.519], [2.334, 5.489, 10.647], [8.426, 7.992, 5.536], [3.44, 1.524, 10.872], [5.924, 6.294, 15.361], [3.906, 7.888, 7.942], [3.663, 6.383, 10.886], [9.047, 0.356, 5.408], [1.273, 0.52, 8.418], [5.052, 3.951, 6.562], [8.095, 9.594, 5.91], [8.754, 8.41, 8.474], [7.693, 8.093, 12.422], [3.862, 8.001, 10.934], [3.088, 2.509, 9.682], [2.573, 0.771, 5.878], [4.541, 2.48, 7.013], [5.128, 10.182, 6.043], [2.464, 8.641, 11.414], [2.332, 0.847, 13.451], [9.239, 8.352, 12.968], [9.232, 9.481, 14.138], [9.364, 3.602, 14.692], [5.707, 6.712, 13.771], [8.895, 6.535, 15.199], [2.811, 4.068, 10.012], [1.6, 5.192, 12.053], [2.347, 10.496, 7.314], [6.32, 0.588, 10.612], [4.578, 6.407, 7.793], [9.292, 2.813, 9.803], [0.13, 2.674, 10.669], [9.874, 6.942, 16.406], [8.496, 0.37, 12.019], [7.896, 7.128, 7.961], [5.435, 1.147, 6.725], [3.135, 2.264, 6.217], [9.962, 4.317, 7.005], [5.112, 8.397, 11.873], [4.354, 2.448, 8.619], [2.32, 7.533, 7.703], [6.473, 6.124, 6.035], [8.878, 5.3, 6.282], [1.109, 0.936, 5.198], [4.161, 8.487, 9.417], [0.96, 6.769, 8.178], [9.624, 3.639, 8.452], [4.681, 8.892, 6.928], [5.628, 5.337, 7.185], [1.839, 1.964, 8.851], [3.78, 10.468, 5.119], [10.356, 8.603, 11.792], [1.898, 0.564, 14.978], [0.998, 10.082, 9.737], [5.791, 5.636, 21.87], [7.046, 2.134, 23.452], [8.526, 3.859, 18.542], [5.881, 2.198, 19.703], [8.514, 5.638, 22.057], [5.792, 2.135, 21.87], [5.754, 0.385, 23.827], [3.571, 7.379, 17.855], [5.752, 7.391, 23.826], [7.128, 3.844, 19.991], [1.841, 3.635, 19.778], [7.641, 5.668, 18.261], [0.499, 3.887, 23.818], [9.63, 7.386, 22.345], [1.864, 0.415, 20.188], [10.249, 7.3, 20.05], [6.946, 2.713, 17.672], [3.204, 0.306, 18.72], [6.313, 2.548, 15.776], [7.048, 9.133, 23.452], [4.617, 0.318, 20.24], [3.266, 2.137, 22.066], [5.794, 9.131, 21.868], [9.628, 3.886, 22.344], [0.5, 0.386, 23.819], [7.066, 9.017, 17.777], [8.516, 9.135, 22.058], [4.66, 3.99, 20.275], [0.314, 3.656, 15.438], [4.378, 7.389, 22.356], [10.279, 4.957, 18.076], [8.195, 7.384, 23.875], [2.94, 3.886, 23.878], [2.428, 6.955, 16.38], [5.752, 3.889, 23.827], [2.24, 8.879, 18.66], [8.193, 3.886, 23.87], [1.791, 9.135, 23.452], [9.803, 3.81, 20.242], [0.498, 7.386, 23.819], [7.249, 7.548, 19.938], [3.872, 0.415, 13.226], [6.13, 5.777, 19.743], [9.849, 0.378, 20.25], [0.562, 1.983, 19.671], [0.542, 5.63, 21.862], [4.688, 7.49, 20.071], [1.792, 5.634, 23.451], [7.047, 5.636, 23.452], [5.07, 1.015, 16.117], [9.773, 9.259, 18.2], [7.502, 0.331, 15.995], [9.629, 0.387, 22.346], [3.264, 9.139, 22.066], [2.939, 0.387, 23.881], [3.264, 5.638, 22.065], [0.538, 2.134, 21.864], [8.195, 0.385, 23.873], [4.38, 0.387, 22.357], [7.018, 0.521, 19.489], [5.83, 9.61, 16.229], [0.569, 9.235, 19.74], [5.998, 9.129, 19.671], [4.38, 3.889, 22.355], [9.584, 3.562, 13.112], [3.432, 4.121, 18.61], [9.581, 2.105, 18.186], [0.541, 9.132, 21.864], [8.512, 2.136, 22.058], [1.793, 2.136, 23.45], [2.938, 7.386, 23.879], [0.69, 5.413, 19.794], [1.27, 0.24, 12.366], [5.108, 1.386, 12.028], [0.818, 3.433, 12.299], [8.633, 7.502, 18.182], [6.342, 3.691, 9.926], [4.788, 5.625, 18.217], [7.894, 0.425, 13.951], [8.36, 2.392, 15.062], [8.46, 0.351, 17.955], [4.244, 2.191, 18.482], [8.642, 4.932, 15.208], [1.671, 1.411, 17.936], [6.234, 9.348, 14.148], [5.082, 7.446, 16.232], [5.299, 3.356, 11.458], [1.058, 5.506, 16.48], [6.35, 1.721, 13.639], [4.591, 9.381, 17.949], [2.345, 5.995, 18.897], [7.413, 7.047, 15.59], [1.765, 2.248, 16.049], [2.604, 3.979, 16.764]]}, "structure_after_r2SCAN": {"cell_angstrom": [10.5, 10.5, 29.0], "elements": "O O Si O O O O O O O Si O O O Si Si O O Si Si O O Si Si O O Si O Si Si O Si Si Si Si Si O Si Si O Si O Si O O O O O Si O O O O O O Si O O O O O O O Si O O Si O O O O O O Hf Hf Hf O O O Hf O O O O O Hf O O O Hf Hf Hf O O O Hf O O O O O Hf O O O O O O O Hf O O O O Hf O Hf O O Hf Hf O O O Hf O O O O O Hf O Hf Hf Hf Hf O Hf O O O Hf O Hf O Sn Sn In Sn O Sn O In O O O O O O In O O O O In O", "tags": "1010001011010010111101101000001110001111111110101111000010000010000101112211222121112211111212222121121221212212111112122111222222211112111222211111111111111111111111", "positions_angstrom": [[8.347, 9.174, 9.873], [10.096, 2.97, 6.043], [1.121, 9.48, 11.256], [10.276, 7.886, 8.166], [8.275, 9.634, 7.523], [0.673, 5.413, 7.284], [8.175, 3.7, 10.574], [6.567, 9.819, 5.378], [1.244, 6.242, 9.69], [9.604, 6.815, 13.65], [7.968, 6.648, 6.392], [5.892, 4.501, 15.436], [10.433, 0.871, 7.587], [6.603, 4.826, 8.384], [6.241, 7.975, 12.984], [10.237, 1.318, 6.033], [2.252, 2.395, 13.312], [8.561, 1.352, 9.531], [7.906, 0.172, 10.489], [2.311, 5.461, 10.633], [8.426, 7.992, 5.536], [3.428, 1.558, 10.864], [5.989, 6.127, 15.244], [3.906, 7.888, 7.942], [3.641, 6.354, 10.865], [9.047, 0.356, 5.408], [1.273, 0.52, 8.418], [5.052, 3.951, 6.562], [8.095, 9.594, 5.91], [8.754, 8.41, 8.474], [7.736, 7.959, 12.323], [3.87, 7.964, 10.921], [3.083, 2.515, 9.654], [2.573, 0.771, 5.878], [4.541, 2.48, 7.013], [5.128, 10.182, 6.043], [2.485, 8.622, 11.401], [2.358, 0.724, 13.391], [9.272, 8.226, 12.885], [9.259, 9.362, 14.041], [9.418, 3.42, 14.601], [5.766, 6.572, 13.656], [8.964, 6.362, 15.075], [2.817, 4.079, 9.94], [1.592, 5.082, 12.024], [2.347, 10.496, 7.314], [6.295, 0.518, 10.58], [4.578, 6.407, 7.793], [9.287, 2.793, 9.792], [0.15, 2.607, 10.61], [9.952, 6.758, 16.274], [8.494, 0.351, 11.977], [7.896, 7.128, 7.961], [5.435, 1.147, 6.725], [3.135, 2.264, 6.217], [9.962, 4.317, 7.005], [5.156, 8.312, 11.818], [4.354, 2.448, 8.619], [2.32, 7.533, 7.703], [6.473, 6.124, 6.035], [8.878, 5.3, 6.282], [1.109, 0.936, 5.198], [4.162, 8.479, 9.412], [0.96, 6.769, 8.178], [9.624, 3.639, 8.452], [4.681, 8.892, 6.928], [5.628, 5.337, 7.185], [1.843, 1.964, 8.823], [3.78, 10.468, 5.119], [10.372, 8.528, 11.705], [1.896, 0.39, 14.893], [1.009, 10.05, 9.704], [5.884, 5.435, 21.753], [7.139, 1.933, 23.334], [8.608, 3.678, 18.429], [5.968, 2.004, 19.594], [8.607, 5.437, 21.94], [5.885, 1.934, 21.752], [5.847, 0.184, 23.709], [3.654, 7.192, 17.756], [5.845, 7.19, 23.709], [7.224, 3.644, 19.884], [1.92, 3.447, 19.664], [7.715, 5.479, 18.139], [0.592, 3.686, 23.701], [9.724, 7.186, 22.227], [1.95, 0.227, 20.085], [10.329, 7.107, 19.922], [7.014, 2.544, 17.565], [3.29, 0.115, 18.631], [6.328, 2.355, 15.705], [7.141, 8.932, 23.334], [4.709, 0.127, 20.126], [3.36, 1.936, 21.948], [5.888, 8.931, 21.751], [9.722, 3.686, 22.226], [0.593, 0.185, 23.702], [7.17, 8.824, 17.674], [8.609, 8.935, 21.94], [4.755, 3.8, 20.15], [0.368, 3.474, 15.339], [4.471, 7.188, 22.239], [10.359, 4.793, 17.959], [8.289, 7.184, 23.757], [3.034, 3.686, 23.761], [2.514, 6.78, 16.276], [5.846, 3.688, 23.709], [2.335, 8.693, 18.563], [8.286, 3.686, 23.753], [1.884, 8.934, 23.334], [9.891, 3.618, 20.116], [0.592, 7.186, 23.702], [7.334, 7.345, 19.826], [3.879, 0.27, 13.113], [6.208, 5.573, 19.627], [9.93, 0.181, 20.108], [0.643, 1.799, 19.566], [0.635, 5.43, 21.745], [4.77, 7.291, 19.951], [1.885, 5.433, 23.333], [7.141, 5.436, 23.334], [5.096, 0.823, 16.035], [9.894, 9.061, 18.055], [7.538, 0.184, 15.928], [9.722, 0.186, 22.228], [3.357, 8.938, 21.948], [3.033, 0.186, 23.764], [3.358, 5.437, 21.947], [0.632, 1.934, 21.746], [8.288, 0.184, 23.756], [4.473, 0.186, 22.24], [7.102, 0.329, 19.374], [5.897, 9.417, 16.163], [0.662, 9.043, 19.625], [6.088, 8.926, 19.578], [4.474, 3.688, 22.237], [9.639, 3.383, 13.02], [3.511, 3.931, 18.507], [9.664, 1.93, 18.057], [0.634, 8.931, 21.746], [8.605, 1.935, 21.94], [1.886, 1.935, 23.333], [3.032, 7.186, 23.762], [0.776, 5.219, 19.684], [1.25, 0.206, 12.299], [5.111, 1.329, 11.987], [0.89, 3.288, 12.256], [8.736, 7.303, 18.076], [6.356, 3.752, 9.971], [4.869, 5.431, 18.103], [7.924, 0.309, 13.902], [8.418, 2.206, 14.958], [8.57, 0.154, 17.871], [4.327, 2.004, 18.374], [8.703, 4.764, 15.07], [1.745, 1.212, 17.843], [6.304, 9.216, 14.065], [5.166, 7.285, 16.122], [5.325, 3.326, 11.484], [1.137, 5.339, 16.373], [6.351, 1.594, 13.59], [4.684, 9.184, 17.866], [2.428, 5.807, 18.787], [7.483, 6.874, 15.458], [1.817, 2.072, 15.982], [2.678, 3.8, 16.656]]}, "run_times": ["melt and quench of 2 cells with the learned potential PET-MAD, 64 runs (166 atoms): 2,500 to 6,075 s each on 4 vCPUs (AMD EPYC, Intel Xeon).", "r²SCAN relaxation, 127 runs (166 atoms): 131 to 1,155 s each on 16 vCPUs (AMD EPYC, Intel Xeon).", "HSE06 single point, 4 runs (166 atoms): 437 to 1,219 s each on 16 vCPUs (AMD EPYC, Intel Xeon)."]}